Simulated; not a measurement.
{"formula": "C8H10CdK2N2", "space_group": "C2/c", "property": "band gap", "method": {"name": "HSE06, without phonons or spin–orbit coupling, but for the values that name the coupling", "program": "dft"}, "notes": ["Coordinates of k are in the reciprocal axes of the conventional cell."], "caution": "The crystal's structure or ground state is in some doubt; see the notes after the results.", "structure": {"cell": {"a": 14.864, "b": 12.372, "c": 7.214, "beta": 111.24}, "sites": [["K", "4c", 0.25, 0.25, 0], ["K", "4e", 0, 0.1158, 0.25], ["Cd", "4e", 0, 0.8198, 0.25], ["C", "8f", 0.0851, 0.2726, 0.6036], ["C", "8f", 0.1069, 0.0805, 0.9813], ["C", "8f", 0.137, 0.3076, 0.5188], ["C", "8f", 0.1671, 0.0255, 0.1066], ["N", "8f", 0.117, 0.4185, 0.0348], ["H", "8f", 0.0577, 0.387, 0.0539], ["H", "8f", 0.1002, 0.4173, 0.8848], ["H", "8f", 0.1187, 0.4982, 0.0711], ["H", "8f", 0.1819, 0.3382, 0.4436], ["H", "8f", 0.2186, 0.0229, 0.7182]], "relaxed_in": "r²SCAN+rVV10", "starting_structure": "a measured one from the Crystallography Open Database"}, "values": {"band_gap_eV": 6.16, "gap_type": "indirect, but nearly direct", "valence_top_at": "Γ", "conduction_bottom_at": "zone-boundary point k = (1, 0, 0)", "least_direct_gap_eV": 6.18, "least_direct_gap_at": "Γ", "band_gap_with_spin_orbit_eV": 6.16}, "ground_state": {"method": "r²SCAN+rVV10", "program": "dft", "energy_above_hull_meV_per_atom": 421, "band_gap_eV": 5.22, "magnetic_order": "none"}, "notes_on_the_results": {"notes": ["Spin–orbit coupling doesn't change the gap in r²SCAN on this structure, and so is taken not to change HSE06's.", "The remaining notes are on the crystal's structure and ground state.", "Its volume ends 7% smaller than in the measured structure from which it began."], "on_the_method": {"known_error": "In our tests on 19 crystals other than halides to which it gave over 6 eV, HSE06 missed the measured gap, mostly an edge of absorption, by 0.65 eV on average, and was usually too narrow."}}, "run_times": {"this_property": ["HSE06 single point with band energies (46 atoms, 12 k-points, bands at 4 k-points): 44 s on 16 vCPUs (AMD EPYC).", "r²SCAN single point, 2 runs (46 atoms): 7 s (18 k-points) and 15 s (75 k-points) on 16 vCPUs (AMD EPYC).", "r²SCAN single point with band energies, 2 runs (46 atoms, 18 k-points): 14 s (bands at 25 k-points) and 22 s (bands at 65 k-points) on 16 vCPUs (AMD EPYC).", "r²SCAN+SOC single point with band energies (46 atoms, 18 k-points, with a search for the band edges over many further k-points): 23 s on 16 vCPUs (AMD EPYC).", "Together these used 33 vCPU-minutes.", "Of these, the runs added for a study of the band edges with spin–orbit coupling (methods run: r²SCAN, r²SCAN+SOC) used 22 vCPU-minutes.", "A calculation may also rest on runs that weren't added for it."]}}